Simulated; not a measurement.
{"formula": "Be4Si2O7(OH)2", "space_group": "Cmc2_1", "property": "Seebeck coefficient against doping and temperature", "of": {"carriers": "holes"}, "method": {"name": "Boltzmann equation at a constant relaxation time, on r²SCAN's bands with spin–orbit coupling", "program": "The DFT code and BoltzTraP2 26.3.1", "known_error": "In our only tests with gaps over 1 eV in r²SCAN, on three oxides and TiCoSb, whose gaps reach 2.2 eV, it fell short of all 14 measured coefficients, typically by a third."}, "notes": ["BoltzTraP2 interpolated the bands from 118 k-points that symmetry leaves distinct, and misses further points near the edges by about 3 meV.", "Each mass is that of one parabolic band with as many holes and the same conductivity or Seebeck coefficient.", "While one sign of carrier conducts, the coefficient depends on how the relaxation time changes with energy, and not on its length. The second set of values has scattering in proportion to the density of states, which in doped crystals missed measurements by more, nearly always falling short, and sometimes had the wrong sign.", "Doping only moves the Fermi level in the static crystal's bands, which is crude at 10²¹ per cm³. Phonon drag and polarons are left out, and whether the crystal can be so doped or so heated isn't calculated.", "The remaining notes are on the crystal's structure and ground state.", "The gap in r²SCAN is typically 20 to 30% too narrow, by our tests."], "caution": "Some of these results are doubtful; see the notes after them.", "values": {"net_doping_per_cm3": [1e+18, 1e+19, 1e+20, 1e+21], "seebeck_coefficient_microvolt_per_K": {"300 K": [740, 542, 343, 146], "600 K": [796, 598, 399, 201], "900 K": [838, 639, 441, 244]}, "seebeck_coefficient_with_scattering_by_density_of_states_microvolt_per_K": {"300 K": [718, 519, 321, 124], "600 K": [770, 571, 373, 173], "900 K": [808, 610, 412, 214]}, "seebeck_coefficient_by_axis_microvolt_per_K": {"a": {"300 K": [736, 537, 338, 139], "600 K": [788, 590, 391, 193], "900 K": [833, 634, 436, 240]}, "b": {"300 K": [822, 624, 426, 230], "600 K": [887, 688, 490, 290], "900 K": [914, 715, 517, 317]}, "c": {"300 K": [743, 544, 346, 151], "600 K": [797, 598, 400, 201], "900 K": [828, 630, 431, 233]}}, "conductivity_over_relaxation_time_1e18_per_ohm_m_s": {"300 K": [0.0065, 0.065, 0.64, 5.9], "600 K": [0.0046, 0.046, 0.45, 4.2], "900 K": [0.0033, 0.033, 0.33, 3.1]}, "conductivity_over_relaxation_time_by_axis_1e18_per_ohm_m_s": {"a": {"300 K": [0.013, 0.13, 1.3, 12], "600 K": [0.0086, 0.086, 0.85, 7.7], "900 K": [0.0061, 0.061, 0.6, 5.6]}, "b": {"300 K": [0.00049, 0.0049, 0.05, 0.59], "600 K": [0.00071, 0.0072, 0.072, 0.76], "900 K": [0.00078, 0.0078, 0.078, 0.79]}, "c": {"300 K": [0.0061, 0.061, 0.61, 5.7], "600 K": [0.0044, 0.044, 0.44, 4.1], "900 K": [0.0032, 0.032, 0.32, 2.9]}}, "fermi_level_below_the_valence_band_top_eV": {"300 K": [-0.17, -0.11, -0.05, 0.02], "600 K": [-0.39, -0.27, -0.15, -0.02], "900 K": [-0.63, -0.45, -0.27, -0.08]}, "conductivity_mass_in_electron_masses": {"300 K": [4.3, 4.4, 4.4, 4.7], "600 K": [6.2, 6.2, 6.2, 6.8], "900 K": [8.4, 8.4, 8.5, 9.1]}, "seebeck_mass_in_electron_masses": {"300 K": [6.7, 6.7, 6.7, 5.9], "600 K": [5.2, 5.2, 5.2, 4.9], "900 K": [4.8, 4.8, 4.8, 4.6]}, "highest_power_factor_over_relaxation_time_1e10_W_per_m_K2_s": {"300 K": 13, "600 K": 17, "900 K": 18}, "doping_at_that_power_factor_per_cm3": {"300 K": 7e+20, "600 K": 1e+21, "900 K": 1e+21}, "seebeck_coefficient_at_that_power_factor_microvolt_per_K": {"300 K": 182, "600 K": 201, "900 K": 244}, "gap_of_these_bands_eV": 6.62}, "structure": {"cell": {"a": 8.703, "b": 15.224, "c": 4.564}, "sites": [["Be", "8b", 0.1723, 0.0528, 0], ["Be", "8b", 0.1737, 0.2797, 0.4949], ["H", "4a", 0, 0.1336, 0.7932], ["H", "4a", 0, 0.1997, 0.2804], ["Si", "8b", 0.1749, 0.3859, 0.9966], ["O", "4a", 0, 0.089, 0.9438], ["O", "4a", 0, 0.2439, 0.433], ["O", "4a", 0, 0.4159, 0.9345], ["O", "8b", 0.2065, 0.2905, 0.8448], ["O", "8b", 0.2085, 0.0429, 0.3499], ["O", "8b", 0.2098, 0.3757, 0.345]], "relaxed_in": "r²SCAN", "starting_structure": "a measured one from the Crystallography Open Database"}, "ground_state": {"method": "r²SCAN", "program": "dft", "energy_above_hull_meV_per_atom": 0, "magnetic_order": "none"}, "notes_on_the_results": {"notes": ["The bands have a gap of 6.62 eV, against a gap of 6.62 eV without spin–orbit coupling.", "Within 0.3 eV of their top, the valence bands have maxima at a point near k = (0.5, 0, 0.4) (2 valleys, in one spin–orbit branch), at a point near k = (0.5, 0, 0.4) (one valley, in one spin–orbit branch), at the zone-boundary point k = (0.5, 0.5, 0.5) (one valley, 0.02 eV lower), at the zone-boundary point k = (0, 1, 0) (one valley, 0.16 eV lower) and further off at other points. Here k is in the reciprocal axes of the conventional cell. Valleys with a barrier of under 15 meV between them count as one. Where the coupling parts the spins, a valley that is named for a point may lie beside it.", "The values without an axis are for grains of all orientations side by side. It can conduct under 5% as well along b as it does at best, so the coefficient there is of little use.", "The highest power factor is sought among the dopings of 10¹⁷ to 10²¹ per cm³ that give the coefficient the carriers' own sign, and leave the Fermi level within 0.5 eV of the gap. At 600 and 900 K it is still rising at one of those limits."]}, "run_times": {"this_property": ["r²SCAN+SOC single point with band energies, 3 runs (34 atoms, 32 k-points): from 31 s (bands at 30 k-points) to 72 s (bands at 101 k-points) on 16 vCPUs, summing to 2.4 min.", "BoltzTraP2, band interpolation and Boltzmann transport (34 atoms, 30 bands, 118 irreducible k-points): 4 s on 4 vCPUs (AMD EPYC).", "BoltzTraP2, band interpolation and search for valleys (34 atoms, 30 bands, 118 irreducible k-points): 2 s on 4 vCPUs (AMD EPYC).", "Together these used 39 vCPU-minutes."]}}